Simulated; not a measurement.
{"formula": "Mn4Al3", "space_group": "C2/m", "property": "magnetic ground state among collinear orders", "method": {"name": "r²SCAN", "program": "dft", "known_error": "On metals of V to Ni other than oxides and halides in our tests, it told rightly whether a magnet has a net moment or is an antiferromagnet in 82 of 96, made strong magnets' net moments 14% too large on average, and gave moments to 13 of 22 that have no magnetic order. Its competing phases and elements may have used one too. Put on one zero, their energies agreed within 0.13 meV per atom in nine of ten, but about one magnetic run in fifty ended in another state."}, "notes": ["The moments are spins alone, and a site's is that within a sphere whose radius is about 0.4 of its atom's shortest bond.", "A label such as Mn1 counts that element's sites, in the structure's order.", "Plain r²SCAN's moments in the antiferromagnetic metals that we tested were about right where the measured ones are large, but 1 to 2 μB too high where those are about 2 μB or less. Plain r²SCAN also gives moments, small or large, to many metals that have no magnetic order.", "r²SCAN's large moments on Mn made several metals' volumes over 5% too large in our tests."], "caution": "Some of these results are doubtful; see the notes after them.", "structure": {"cell": {"a": 18.981, "b": 3.792, "c": 2.825, "beta": 96.34}, "sites": [["Mn", "4i", 0.1417, 0, 0.1849], ["Mn", "4i", 0.4297, 0, 0.4203], ["Al", "2a", 0, 0, 0], ["Al", "4i", 0.2884, 0, 0.2675]], "relaxed_in": "r²SCAN", "starting_structure": "a calculated one from the Alexandria database"}, "values": {"magnetic_order": "antiferromagnetic", "kind_of_order_is_decided_in_this_method": true, "net_moment_μB_per_formula_unit": 0.0, "site_moments_μB": {"Mn1": [3.45, -3.45], "Mn2": [3.48, -3.48], "Al1": [0.06, -0.06], "Al2": [0.07, -0.07]}, "list_of_orders": [{"order": "the ground state's order (spins opposed in all of the Mn1–Mn2 pairs at 2.65 Å, all of the Mn2–Mn2 pairs at 2.66 Å, none of the Mn1–Mn2 pairs at 2.80 Å and all of the Mn1–Mn1 pairs at 4.69 Å)", "energy_meV_per_magnetic_atom": -109}, {"order": "spins opposed in all of the Mn1–Mn2 pairs at 2.65 Å, all of the Mn2–Mn2 pairs at 2.66 Å, none of the Mn1–Mn2 pairs at 2.80 Å and none of the Mn1–Mn1 pairs at 4.69 Å", "energy_meV_per_magnetic_atom": -104}, {"order": "spins opposed in none of the Mn1–Mn2 pairs at 2.65 Å, all of the Mn2–Mn2 pairs at 2.66 Å, none of the Mn1–Mn2 pairs at 2.80 Å and all of the Mn1–Mn1 pairs at 4.69 Å", "energy_meV_per_magnetic_atom": -71}, {"order": "parallel spins", "energy_meV_per_magnetic_atom": 0}]}, "ground_state": {"method": "r²SCAN", "program": "dft", "energy_above_hull_meV_per_atom": 112}, "notes_on_the_results": {"notes": ["By their coarse meshes of k-points, the list's energies can be several meV off.", "The crystal's relaxation began in space group I4/mmm with 7 atoms in the primitive cell, and didn't keep that symmetry.", "Spins are opposed in all of the Mn1–Mn2 pairs at 2.65 Å and in all of the Mn2–Mn2 pairs at 2.66 Å.", "This is the lowest state found from 45 collinear starts. The list's distances and energies, per Mn, are from rougher runs with fewer k-points, on one structure close to the final one. With the two compared states relaxed and with the full k-points, this state lies 87 meV per Mn below parallel spins. The comparison of the orders leaves out another run of the search, which is ferrimagnetic, with a net 0.9 μB per formula unit, and lies 41 meV per Mn above this state, though it may have another k-mesh. The list leaves out further states, from −67 up."]}}